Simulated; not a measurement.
{"formula": "CuSO4·5H2O", "space_group": "P-1", "property": "each d shell's own U and V, and the gap and moments with them", "method": {"name": "linear response for U and V in r²SCAN, starting from the crystal as relaxed in r²SCAN+rVV10", "program": "dft", "settings": {"element": "Cu"}, "run_in": "r²SCAN+U+V", "as_run": ["The DFT code calculated U and V by linear response in r²SCAN, from small finite shifts of the levels, in the ground state's magnetic order and with no atom moved, and repeated that until they were self-consistent."], "by_quantity": ["band gap, spin moment of Cu: r²SCAN with its own U and V"], "in_general": "U, the repulsion within a d shell, and V, that with the ligands' p shells, come from their occupations' response to shifted levels, self-consistently in r²SCAN, on the ground state's structure and magnetic order. A U belongs to its functional and orbitals, here the 2+ ions'. Gaps missed measured ones by 0.4 eV on average in chlorides, bromides and chalcogenides, and 1 in oxides. MnF₂'s is over 3 eV too narrow. The DFT code calculates the states, their responses and each U and V. Our own scripts take means, gaps and orbitals' shares from its outputs, and the middle of any V that it gives only as a range.", "caveats": ["U and V are calculated, but the orbitals on which they act were chosen here partly for giving gaps nearer to some measured ones, perhaps including this crystal's."]}, "notes": ["The DFT code calculated U and V by linear response in r²SCAN, from small finite shifts of the levels, in the ground state's magnetic order and with no atom moved, and repeated that until they were self-consistent."], "structure": {"cell": {"a": 5.948, "b": 6.005, "c": 10.464, "alpha": 77.26, "beta": 82.44, "gamma": 72.66}, "sites": [["Cu", "1a", 0, 0, 0], ["Cu", "1g", 0, 0.5, 0.5], ["H", "2i", 0.0792, 0.1904, 0.7054], ["H", "2i", 0.1222, 0.3093, 0.0946], ["H", "2i", 0.16, 0.6358, 0.8835], ["H", "2i", 0.2237, 0.788, 0.5136], ["H", "2i", 0.24, 0.6039, 0.6489], ["H", "2i", 0.2988, 0.9026, 0.3063], ["H", "2i", 0.3293, 0.1703, 0.6247], ["H", "2i", 0.333, 0.0974, 0.3737], ["H", "2i", 0.3391, 0.1824, 0.8735], ["H", "2i", 0.4267, 0.8942, 0.8896], ["S", "2i", 0.3813, 0.5109, 0.216], ["O", "2i", 0.0165, 0.7329, 0.9242], ["O", "2i", 0.1356, 0.6929, 0.5789], ["O", "2i", 0.1572, 0.2052, 0.6173], ["O", "2i", 0.2106, 0.7491, 0.1874], ["O", "2i", 0.2909, 0.0345, 0.8967], ["O", "2i", 0.3388, 0.3949, 0.3531], ["O", "2i", 0.3662, 0.3617, 0.1237], ["O", "2i", 0.3699, 0.9248, 0.3797], ["O", "2i", 0.3747, 0.4585, 0.8008]], "relaxed_in": "r²SCAN+rVV10", "starting_structure": "a calculated one from the Materials Project"}, "values": {"mean_U_by_linear_response_in_r²SCAN_in_eV": 7.14, "mean_V_to_the_ligands_by_linear_response_in_r²SCAN_in_eV": 0.74, "band_gap_by_r²SCAN+U+V_in_eV": 4.6, "band_gap_by_r²SCAN+U_with_its_own_U_and_no_V_in_eV": 4.46, "largest_moment_of_an_atom_by_r²SCAN+U+V_in_μB": 0.83}, "notes_on_the_results": {"notes": ["U: Cu1 7.40 and Cu2 6.88 eV. V: Cu–O 1.03 eV at 1.91 Å and 0.46 eV at 2.43 Å, with 0.42 to 0.94 eV at lengths between.", "Raising the d levels of one Cu atom drives electrons out of its shell at 0.0384 per eV with the potential held, and at 0.0304 once the other electrons have responded, on average over the Cu atoms. U is roughly the difference of those two rates' reciprocals.", "Occupations of the natural d orbitals, out of 1: Cu1, 9.13 electrons, majority 1.00 × 5 and minority 1.00 × 4, 0.16; Cu2, 9.15 electrons, majority 1.00 × 5 and minority 1.00 × 4, 0.19.", "Band gap: U and V give 4.60 eV, the same U alone gives 4.46 eV, and plain r²SCAN gives 1.59 eV.", "Moments within atomic spheres, with U and V, with the same U alone and with neither, in turn: Cu1 0.83, 0.85 and 0.77; Cu2 0.82, 0.84 and 0.74 μB.", "Within 0.3 eV of the k-mesh's band edges, the valence band is 97% O p, and the conduction band 81% Cu d and 13% O p. Here d is counted on the 2+ ions' orbitals. So large a U sinks the filled d levels too far: the top came out mostly O p even in oxides whose real top is a 3d shell's, such as LiCoO₂, so this can't show whether the real top is d or p.", "The valence band's top has the minority spin, by 0.06 eV, and the conduction band's bottom has the minority spin, by 1.22 eV."]}, "run_times": {"this_calculation": ["r²SCAN+U+V self-consistent Hubbard parameters by finite-difference linear response in the cell and a supercell, with ground states and bands (336 atoms, 1 k-point, spin-polarised): 59 min on 60 vCPUs (AMD EPYC)."]}}